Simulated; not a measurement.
{"formula": "FeGa2Se4", "space_group": "I-4", "property": "surface energy and band edges", "of": {"face": "(1 0 3)", "terminations": ["Se, with Fe at 0.40 Å beneath it as cut", "Se, with Ga at 0.42 Å beneath it as cut"]}, "method": {"name": "r²SCAN on a slab, with HSE06 for the band edges that are marked so", "program": "dft", "known_error": "We haven't tested such a face's values against measurement."}, "notes": ["The slab was started in the crystal's magnetic order, and no other was tried at the face.", "The moments are sizes, for each element's outermost atoms, however deep those lie. Each is within a sphere whose radius is about 0.4 of its atom's shortest bond, so a change in that bond at the face changes the value by that alone.", "The cut breaks 5.3 Ga–Se (2.42 Å) and 1.8 Fe–Se (2.46 Å) bonds per nm², for the two new faces together.", "The slab's two sides differ, so its energy and stress are their means, and any pair of numbers is in the order of the terminations.", "The slab's atoms weren't shaken in DFT, so any distortion that orders the orbitals at the face may have been missed. In our tests with a U on six faces whose ions have a choice of orbitals, shaking lowered two surface energies, by 12 and 23%.", "The slab is bare and stoichiometric. A learned potential (PET-OMat) chose its cut and starting positions, from which r²SCAN relaxed it, with its middle held. A reconstruction may have been missed.", "The remaining notes are on the crystal's structure and ground state.", "r²SCAN can choose the wrong magnetic order, or give one to a crystal that really has none."], "caution": "Some of these results are doubtful; see the notes after them.", "values": {"mean_surface_energy_J_per_m2": 0.51, "ionisation_energy_eV": null, "electron_affinity_eV": null, "mean_tensile_surface_stress_averaged_over_directions_N_per_m": 0.4, "outer_atoms_move_out_from_slab_middle_A": [{"Se": 0.13}, {"Se": 0.14}], "moment_within_spheres_of_topmost_atoms_μB": [{"Fe": 3.36}, {"Fe": 3.3}], "their_moment_within_spheres_in_the_crystal_μB": [{"Fe": 3.35}, {"Fe": 3.35}]}, "structure": {"cell": {"a": 5.649, "c": 10.729}, "sites": [["Fe", "2a", 0, 0, 0], ["Ga", "2b", 0, 0, 0.5], ["Ga", "2c", 0, 0.5, 0.25], ["Se", "8g", 0.2454, 0.2602, 0.8691]], "relaxed_in": "r²SCAN", "starting_structure": "a calculated one from the Alexandria database", "slab": {"atoms": 42, "thickness_A": 18.1, "surface_cell": {"a": 5.65, "b": 10.42, "gamma": 105.7}}}, "ground_state": {"method": "r²SCAN", "program": "dft", "energy_above_hull_meV_per_atom": 11, "magnetic_order": "antiferromagnetic"}, "notes_on_the_results": {"notes": ["Once relaxed, the slab seems to have an electric field inside, which tilts its levels from one face to the other. So its levels are unreliable, and aren't given as values.", "The slab has a gap of at most 0.2 eV. That may be because its faces have states of their own or charge passes between them, but also because its d or f electrons have filled other orbitals than in the crystal, so all its values are doubtful.", "The remaining notes are on the crystal's structure and ground state.", "Another structure of this formula, one from the Materials Project in space group P-42m, lies 7 meV per atom below the crystal.", "Without a U, the gap in r²SCAN of a compound with moments on an open d shell can be several times too narrow."]}, "run_times": {"this_property": ["The learned potential PET-OMat, first guess at the structure, which DFT may not use (14 atoms): 14 s on 4 vCPUs (AMD EPYC).", "The learned potential PET-OMat, screening and relaxations of candidate slabs, 5 runs (at most 96 atoms): from 46 s (1 face) to 6.9 min (13 faces) on 16 vCPUs, summing to 11 min.", "r²SCAN single point, 34 runs (spin-polarised): from 27 s (14 atoms, 105 k-points) to 69 min (42 atoms, 90 k-points, cell with vacuum) on 16 vCPUs, summing to 5.7 h.", "r²SCAN relaxation in a fixed cell, 8 runs (spin-polarised, cell with vacuum): from 2.2 min (56 atoms, 4 k-points, 5 steps) to 13 min (84 atoms, 4 k-points, 11 steps) on 16 vCPUs (Intel Xeon), summing to 50 min.", "r²SCAN single point with band energies, 3 runs (spin-polarised): from 73 s (14 atoms, 60 k-points, bands at 1 k-point) to 51 min (84 atoms, 9 k-points, bands at 14 k-points, cell with vacuum) on 16 vCPUs (Intel Xeon), summing to 64 min.", "r²SCAN single point with band energies (14 atoms, 24 k-points, bands at 1 k-point, spin-polarised): 56 s on 4 vCPUs (Intel Xeon).", "HSE06 single point with band energies (14 atoms, 24 k-points, bands at 4 k-points, spin-polarised): 2.1 min on 16 vCPUs (Intel Xeon).", "HSE06 single point, 3 runs (spin-polarised, cell with vacuum): from 8.0 min (28 atoms, 8 k-points) to 26 min (56 atoms, 4 k-points) on 16 vCPUs (Intel Xeon), summing to 49 min.", "Together these used 138 vCPU-hours.", "These runs were for 8 cuts of its faces together."]}}